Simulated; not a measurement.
{"formula": "Ca2Pd5Ga5", "space_group": "Pmmm", "property": "Bader charges", "method": {"name": "r²SCAN, with Bader's analysis of the density", "program": "our DFT code", "known_error": "In our tests on over 100 crystals, our DFT code's and VASP's mean charges of an element differed by 0.01 e in the median, and by about 0.3 e at most, in perchlorates, where our DFT code's match a calculation with all the electrons."}, "notes": ["Sites are numbered by element in the order of the structure's list, and are given only where an element's atoms differ by 0.05 e or more.", "A Bader charge is not an oxidation state: in a salt it's usually smaller, and in an alloy it also counts how the atoms share the space.", "Our own script averages the atoms' charges, and gives any maximum of the density on a bond between two like atoms of a non-metal or metalloid to those atoms.", "Electrons between the atoms, as in an electride, count as an atom's unless the density has a maximum there."], "structure": {"cell": {"a": 4.23, "b": 5.34, "c": 9.427}, "sites": [["Ca", "1a", 0, 0, 0], ["Ca", "1g", 0, 0.5, 0.5], ["Pd", "1d", 0.5, 0, 0.5], ["Pd", "2q", 0, 0, 0.3093], ["Pd", "2r", 0, 0.5, 0.1653], ["Ga", "1f", 0.5, 0.5, 0], ["Ga", "4v", 0.5, 0.2523, 0.2613]], "relaxed_in": "r²SCAN", "starting_structure": "a calculated one from the Alexandria database"}, "values": {"mean_charges_e": {"Ca": 1.43, "Pd": -0.7, "Ga": 0.13}, "charges_of_unlike_sites_e": {"Pd1": -0.63, "Pd2": -0.68, "Pd3": -0.75, "Ga1": 0.02, "Ga2": 0.15}, "mean_basin_volumes_Å3": {"Ca": 13.8, "Pd": 20.1, "Ga": 17.0}}, "ground_state": {"method": "r²SCAN", "program": "our DFT code", "energy_above_hull_meV_per_atom": 55, "magnetic_order": "none"}, "run_times": {"this_property": ["Our DFT code, r²SCAN single point with Bader charges (12 atoms, 432 k-points): 13 s on 16 vCPUs (AMD EPYC)."]}}